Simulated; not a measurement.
{"formula": "Bi2S2BrCl", "space_group": "Pmm2", "property": "refractive index and optical absorption", "method": {"name": "r²SCAN with spin–orbit coupling, by independent particles, with the shift that would give HSE06's gap without the coupling, and without excitons, local fields or phonons", "program": "dft", "known_error": "In our tests it missed 15 measured gaps of compounds of Tl, Pb or Bi by 0.4 eV on average, mostly too low, and eight refractive indices were 4% too high."}, "notes": ["Each transition is smeared by 0.1 eV, which limits how well an onset is placed.", "Local fields would lower the index and the absorption most for light polarised perpendicular to its layers. In our tests on four layered semiconductors, that index less the one within the layers was 0.2 to 0.6 too high, so a large birefringence may be half the real one, and a small one many times too small or of the wrong sign.", "The remaining notes are on the crystal's structure and ground state.", "Without spin–orbit coupling, the gap in r²SCAN+rVV10 of a compound of Pb, Bi or Po can be far wider than the real one, as it is in PbTe and Bi₂Te₃.", "With spin–orbit coupling a gap in r²SCAN+rVV10 is usually too narrow, so it needn't be nearer the real one than the gap without."], "caution": "The crystal's structure or ground state is in some doubt; see the notes after the results.", "values": {"refractive_index_at_long_wavelengths": 3.12, "electronic_permittivity": 9.9, "refractive_index_at_589_nm": 4.09, "refractive_index_at_589_nm_by_polarisation": {"along a": 3.47, "along b": 5.65, "along c": 3.16}, "birefringence_at_long_wavelengths": 0.975, "birefringence_at_589_nm": 2.488, "abbe_number": null, "onset_of_direct_absorption_at_1_per_μm_eV": 1.7, "onset_above_band_gap_eV": 0.26, "onset_of_direct_absorption_at_10_per_μm_eV": 1.85, "direct_absorption_at_589_nm_per_μm": 30, "efficiency_of_an_ideal_solar_cell_0.5_μm_thick_by_direct_absorption_percent": 23.4}, "structure": {"cell": {"a": 4.106, "b": 5.537, "c": 7.663}, "sites": [["Bi", "1a", 0, 0, 0], ["Bi", "1d", 0.5, 0.5, 0.3125], ["S", "1b", 0, 0.5, 0.0653], ["S", "1c", 0.5, 0, 0.2482], ["Br", "1b", 0, 0.5, 0.579], ["Cl", "1c", 0.5, 0, 0.7574]], "relaxed_in": "r²SCAN+rVV10", "starting_structure": "a calculated one, made by putting other elements into a structure from the Materials Project or the Crystallography Open Database and relaxing it with the learned potential PET-OMat"}, "ground_state": {"method": "r²SCAN+rVV10", "program": "dft", "energy_above_hull_meV_per_atom": 61, "magnetic_order": "none"}, "notes_on_the_results": {"notes": ["Every transition is moved up by 0.34 eV, which without the coupling would make the least direct gap 2.30 eV, as in HSE06. The coupling narrows r²SCAN's least direct gap by 0.60 eV, to 1.36 eV, which the shift makes 1.70 eV. It narrows r²SCAN's band gap by 0.69 eV, and the same change turns the 2.13 eV in HSE06 into 1.44 eV.", "The polarisations' onsets lie close together: their spread, from where one reaches 1 per μm to where all do, is 0.07 eV.", "Up to 9 eV, the mean ε₂, smoothed by 0.1 eV, has peaks of 14 at 2.1 eV, 11 at 3.0 eV, 8.9 at 4.8 eV and 2.3 at 7.8 eV.", "Light of 589 nm lies above the direct gap, so the index there is the real part of a complex one, which we haven't tested and which can change fast with the wavelength. The mean index doesn't rise from 656 nm to 486, where it is 4.20 and 3.12, so it has no Abbe number.", "The mean indices, the absorption, its onsets and the efficiency are from n and k averaged over the three principal polarisations, whose permittivities are the eigenvalues of the complex tensor. The electronic permittivity is the mean of those eigenvalues in the static limit, and so needn't be the mean index squared. At 589 nm the three polarisations have indices of 3.16, 3.47 and 5.65, and coefficients 4πk/λ of 4.6, 5.1 and 79 per μm. Where the polarisations differ much, a real film or powder can be far from their mean, depending on its grains' size and orientation.", "Sunlight (AM1.5G) offers 31.1 mA/cm² above the band gap of 1.44 eV, of which a film 500 nm thick on a mirror, with no reflection at its front, absorbs 22.4 by direct transitions. With only the radiative loss of a perfect absorber with that gap, a film's efficiency would be 23.4%.", "Without the coupling, by the same functional and shift, absorption would reach 1 per μm at 2.30 eV, which is 0.17 eV above its band gap of 2.13 eV; the spread between polarisations would be 0.24 eV; the index at 589 nm would be 3.48; a film's efficiency would be 14.7%.", "The remaining notes are on the crystal's structure and ground state.", "The crystal's relaxation moved far from the starting structure."]}, "run_times": {"this_property": ["r²SCAN single point, 2 runs (6 atoms): 7 s (48 k-points) and 15 s (224 k-points) on 4 vCPUs (Intel Xeon).", "r²SCAN single point with band energies, 4 runs (6 atoms, 48 k-points): from 14 s (bands at 86 k-points) to 26 s (bands at 37 k-points) on 4 vCPUs (Intel Xeon), summing to 80 s.", "HSE06 single point with band energies (6 atoms, 64 k-points, bands at 5 k-points): 27 s on 16 vCPUs (Intel Xeon).", "r²SCAN+SOC single point with band energies (6 atoms, 48 k-points, with a search for the band edges over many further k-points): 14 s on 16 vCPUs (Intel Xeon).", "r²SCAN+SOC single point with independent-particle optics (6 atoms, 108 k-points, 6,912-point k-mesh for the optics, 120 bands): 15 min on 16 vCPUs (Intel Xeon).", "r²SCAN single point with independent-particle optics (6 atoms, 108 k-points, 6,912-point k-mesh for the optics, 60 bands): 2.7 min on 16 vCPUs (Intel Xeon).", "r²SCAN single point with independent-particle optics (6 atoms, 96 k-points, 48-point k-mesh for the optics, 60 bands, k·p interpolation between the k-points): 75 s on 4 vCPUs (Intel Xeon).", "Together these used 5.2 vCPU-hours."]}}